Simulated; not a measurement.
{"formula": "Ba3Cr2SbO9", "space_group": "Ama2", "property": "Mössbauer parameters", "of": {"nucleus": "121Sb"}, "method": {"name": "r²SCAN", "program": "dft", "known_error": "In our tests its isomer shifts missed 16 measured ones by 0.5 mm/s on average, and its quadrupole couplings missed 83 measured ones of various elements, three of them Sb's, by 10% in the median."}, "notes": ["The parameters are for atoms at rest. Velocities are for the γ ray of 37.13 keV. They are calculated without the U, on the structure and in the magnetic order that r²SCAN+U gave. The coupling is eQVzz, for the ground level's tabulated quadrupole moment Q of −543 mb (Stone, IAEA, INDC(NDS)-0833, 2021).", "The hyperfine field rests on the calculated magnetic order, leaves out its orbital and dipolar parts, and isn't given as a value. At Sb in Pd₂MnSb it was 15% too large (Phys. Rev. C 13, OSTI 7362589).", "The isomer shift is against InSb, from the density at the nucleus by a straight line that is fitted to the measured shifts of 16 sites. In our tests that line put InSb itself at +0.47 mm/s, and not at zero. How well it ranks similar crystals hasn't been tested.", "Spin–orbit coupling is left out, which can move the gradients at and beside Sb. In our tests it moved some heavy elements' by next to nothing, and Bi's in Bi₂Se₃ by over half.", "The gradients are those of the magnetic state, whose order, uneven filling of the orbitals or slight distortion can give a site a gradient or an asymmetry that the structure's symmetry forbids.", "The remaining notes are on the crystal's structure and ground state.", "The crystal's structure is within 0.1 Å of space group P6_3/mmc.", "In our tests on oxides, the gap in r²SCAN with a U missed measured ones by 0.5 eV on average, and was about as often too wide as too narrow.", "r²SCAN+U can choose the wrong magnetic order, or give one to a crystal that really has none.", "With a U, an order of the d orbitals can distort a crystal far more than it really does."], "caution": "The crystal's structure or ground state is in some doubt; see the notes after the results.", "values": {"sites": {"Sb": {"isomer_shift_mm_per_s": 8.61, "quadrupole_coupling_mm_per_s": 0.57, "Vzz_1e21_V_per_m2": -1.31, "asymmetry": 0.8, "Vzz_axis": "at 15° to its shortest bond (to O)", "contact_hyperfine_field_T": null}}}, "structure": {"cell": {"a": 14.053, "b": 9.942, "c": 5.72}, "sites": [["Ba", "4b", 0.25, 0.0016, 0], ["Ba", "8c", 0.0959, 0.1669, 0.4965], ["Cr", "8c", 0.1588, 0.3344, 0.999], ["Sb", "4a", 0, 0, 0.9971], ["O", "4b", 0.25, 0.2602, 0.2181], ["O", "4b", 0.25, 0.2628, 0.7838], ["O", "4b", 0.25, 0.4808, 0.9973], ["O", "8c", 0.0804, 0.4174, 0.2478], ["O", "8c", 0.081, 0.1635, 0.9962], ["O", "8c", 0.0811, 0.4182, 0.7425]], "relaxed_in": "r²SCAN+U (U = 1 eV on Cr)", "starting_structure": "a guess, made by putting other elements into another crystal's structure, and relaxing or resizing it with learned potentials"}, "ground_state": {"method": "r²SCAN+U", "program": "dft", "energy_above_hull_meV_per_atom": 7, "magnetic_order": "ferromagnetic"}, "notes_on_the_results": {"notes": ["At Sb the calculation gives a contact hyperfine field of +4.8 T, counted as positive along the crystal's net spin moment.", "By Löwdin's projections, Sb's valence shell holds 0.92 s and 1.79 p electrons, of which the p orbital along the axis of Vzz holds 0.60 electrons, and the two across it 0.60 each on average. These counts move charge from anions to cations, so they compare only between sites with like neighbours, and to about 0.03 electron. In our tests an imbalance of under 0.2 electron followed the gradient poorly. In a few test crystals an s electron was worth about −19 mm/s of shift, and a p electron +1.", "The remaining notes are on the crystal's structure and ground state.", "The crystal's relaxation began in space group P6_3/mmc with 30 atoms in the primitive cell, and didn't keep that symmetry.", "The electrons with a U may settle in several states, and this is the lowest that a search found in this cell."]}, "run_times": {"this_property": ["r²SCAN single point (30 atoms, 24 k-points, spin-polarised): 1.9 min on 4 vCPUs (AMD EPYC).", "r²SCAN single point, 2 runs (30 atoms, 147 k-points, spin-polarised): 1.8 to 1.9 min each on 16 vCPUs (AMD EPYC).", "r²SCAN single point with electric field gradients (30 atoms, 147 k-points, spin-polarised): 1.7 min on 16 vCPUs (AMD EPYC).", "Together these used 93 vCPU-minutes."]}}